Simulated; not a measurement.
{"material": "HfO2 with Be on 3.12% of the cation sites and compensating vacancies on 1.56% of the O sites, as a (001) film at 0% biaxial strain", "series": ["HfO2 with 1 X on cation sites and 1 anion vacancy, in a cell of 32 formula units, as a (001) film at 0% strain: the element X changes", "Fluorite oxides with 1 Be on cation sites and 1 anion vacancy, in a cell of 32 formula units, as a (001) film at 0% strain: the host changes", "HfO2 with 1 Be on cation sites and 1 anion vacancy, in a cell of 32 formula units, as a (001) film: the strain changes"], "method": "Plane-wave PAW DFT in our DFT code, with static nuclei, in a neutral periodic cell of 32 formula units, Hf31BeO63. Structures were searched with the learned potential PET-MAD, which also proposed the steps, and relaxed on r²SCAN+rVV10's forces at the k-point (¼, ¼, ¼). Values in r²SCAN, PBEsol and LDA are each relaxed again in that functional, on its own lattice, and HSE06's are single points on the r²SCAN+rVV10 structures. Energies, gaps and charges are taken on four k-points that include Γ, after a search for lower electronic states, which also tries spin in the main method, and in the others if the gap is narrow. A gap is between the last filled and the first empty level there, a defect's included. The smooth cutoff is centred at 570 eV, or 510 eV in HSE06. The film is a bulk cell with no surfaces, whose plane is held at this strain from the same composition's stress-free polar phase (positive is tensile). It can stretch and shear out of that plane. The polar phase's long axis is a, its polar and spacer layers alternate along b, and its polar axis is c. Space groups are those of the pure oxides. Each phase was tested for a plateau by relaxing its atoms further, towards 0.001 eV/Å, and then its cell if they moved, and any fall of over 0.5 meV per formula unit was kept. The cations are in one fixed quasi-random arrangement. Coordinations are Hoppe's effective ones, with their weighted bond lengths. PET-MAD tried each compensating vacancy or guest anion on each site in turn, separately in each stress-free phase. The search for the tetragonal phase leans against forms in which Hf and Zr lose their eighth bond, and of two searches for a sevenfold phase, one that keeps it whole is preferred to one that half collapses. Each rival phase is clamped to the same plane, in the lowest of the orientations that fit it best. The polar phase has the film's named orientation, and is listed again in its own lowest one, which is the fair match for its rivals. Lattices are in the first one's axes. The orientations that are tried follow the pure phase's shape and symmetry, so with dopants or vacancies an untried one can lie lower. The other methods keep the main one's orientations, which needn't be their lowest, as the functionals differ in how far they favour a denser one. A phase that wasn't found may last in an orientation that fits less well. Two cells' levels are lined up by the mean electrostatic potential at their O atoms. There is no vibrational, surface or interface energy.", "known_errors": ["The checks against measurements give mean differences, for r²SCAN+rVV10 unless another method is named. Our marks were set beforehand. A value's is in brackets, and changes between compositions or stresses have to be within 50% of their size, with 80% going the right way.", "The polar phase's lattice constants, against measured ones of HfO2 with Ce, Y or Zr and of ZrO2: 0.6% off on 16 values (mark 1%). This met our marks.", "The HSE06 gap, against a film of Hf0.5Zr0.5O2: 6% too high on 1 value (mark 10%). This met our marks.", "The tetragonal phase's energy over the monoclinic's at 0 K, against the heats of that change in hot HfO2 and ZrO2: 28% too high on 2 values (mark 30%); the change is 98% off. This missed our marks.", "Whether the dopants with which one lab found a high remanent polarisation (Y, La, Sr, Ba, Nd, Sm and Er) favour polar over monoclinic HfO2, at 6.25%, more than those with a low one (Al, Ga, In, Mg, Co and Ni): 42 of 42 pairs go the right way. This met our marks. The order within either group wasn't tested.", "Which way HfO2's phases move with more Y, Sr, Ba, Mg or Ce, against experiment: 5 of 6 go the right way. This met our marks. The wrong one is Mg's.", "Other dopants weren't checked, nor the effects of vacancies or strain.", "VASP's r²SCAN+rVV10 differs by 6% on 23 energies (of 36 meV per formula unit on average).", "In undoped crystals, on 33 energies (of 47 meV per formula unit on average), the differences from the RPA are 6% for r²SCAN+rVV10, 33% for r²SCAN, 13% for PBEsol, 35% for LDA and 50% for HSE06.", "A doped cell's stress-free phases are searched twice, the second time harder. So a lower form may remain.", "Another quasi-random arrangement of the dopants changed 84 energies between phases by 24% on average, and 28 meV per formula unit at most."], "doubts": ["Some of these results are doubtful; see the notes after them."], "lowest_of_these": {"r²SCAN+rVV10": "monoclinic", "r²SCAN": "monoclinic", "HSE06": "monoclinic"}, "phases": {"polar orthorhombic (Pca2₁)": {"search": "PET-MAD relaxed 17 starts, of which 17 kept this phase, and r²SCAN+rVV10 refined 1.", "r²SCAN+rVV10": {"a_b_c_A": [5.232, 5.032, 5.033], "angles_deg": [90.4, 90.1, 90.0], "volume_per_cation_site_A3": 33.13, "by_element": {"Be": {"coordination": 3.0, "bond_A": 1.565, "bader_charge_e": 1.76}, "Hf": {"coordination": 6.7, "bond_A": 2.126, "bader_charge_e": 2.73}, "O": {"coordination": 3.3, "bond_A": 2.1, "bader_charge_e": -1.37}}, "mean_anion_shifts_from_fluorite_A": {"tetragonal_along_a": 0.354, "polar_along_c": 0.266, "antipolar_along_c": 0.284}, "mean_stress_in_the_plane_GPa": 0.0, "rms_shift_from_the_pure_phase_A": 0.14}, "r²SCAN": {"a_b_c_A": [5.248, 5.045, 5.05], "angles_deg": [90.4, 90.1, 90.0]}, "gap_eV": {"r²SCAN+rVV10": 4.24, "r²SCAN": 4.34, "HSE06": 5.43}, "lowest_sites_found": [{"what": "anion vacancy", "bonded_sites": ["Be", "Hf", "Hf", "Hf"], "nearest_dopant_A": 2.1}]}, "monoclinic (P2₁/c)": {"search": "PET-MAD relaxed 20 starts, of which 20 kept this phase, and r²SCAN+rVV10 refined 3.", "r²SCAN+rVV10": {"a_b_c_A": [5.232, 5.032, 5.243], "angles_deg": [98.7, 90.0, 90.0], "volume_per_cation_site_A3": 34.11, "by_element": {"Be": {"coordination": 3.0, "bond_A": 1.571, "bader_charge_e": 1.76}, "Hf": {"coordination": 6.6, "bond_A": 2.124, "bader_charge_e": 2.72}, "O": {"coordination": 3.3, "bond_A": 2.096, "bader_charge_e": -1.37}}, "mean_stress_in_the_plane_GPa": 0.5}, "r²SCAN": {"a_b_c_A": [5.248, 5.045, 5.271], "angles_deg": [98.9, 90.0, 90.0]}, "gap_eV": {"r²SCAN+rVV10": 4.15, "r²SCAN": 4.25, "HSE06": 5.34}, "last_filled_and_first_empty_levels'_shifts_from_the_polar_phase_eV": {"HSE06": [0.03, -0.05]}, "lowest_sites_found": [{"what": "anion vacancy", "bonded_sites": ["Be", "Hf", "Hf"], "nearest_dopant_A": 2.0}]}, "antipolar orthorhombic (Pbca)": {"search": "PET-MAD relaxed 18 starts, of which 18 kept this phase, and r²SCAN+rVV10 refined 2.", "r²SCAN+rVV10": {"a_b_c_A": [5.232, 5.032, 5.0], "angles_deg": [90.2, 90.0, 90.0], "volume_per_cation_site_A3": 32.91, "by_element": {"Be": {"coordination": 3.0, "bond_A": 1.576, "bader_charge_e": 1.76}, "Hf": {"coordination": 6.7, "bond_A": 2.13, "bader_charge_e": 2.73}, "O": {"coordination": 3.3, "bond_A": 2.104, "bader_charge_e": -1.37}}, "mean_stress_in_the_plane_GPa": 0.7}, "r²SCAN": {"a_b_c_A": [5.248, 5.045, 5.014], "angles_deg": [90.2, 90.0, 90.0]}, "gap_eV": {"r²SCAN+rVV10": 4.15, "r²SCAN": 4.22, "HSE06": 5.29}, "last_filled_and_first_empty_levels'_shifts_from_the_polar_phase_eV": {"HSE06": [-0.03, -0.16]}, "lowest_sites_found": [{"what": "anion vacancy", "bonded_sites": ["Be", "Hf", "Hf", "Hf"], "nearest_dopant_A": 2.2}]}, "tetragonal (P4₂/nmc)": {"search": "PET-MAD relaxed 17 starts, of which 17 kept this phase, and r²SCAN+rVV10 refined 2.", "r²SCAN+rVV10": {"a_b_c_A": [5.232, 5.032, 5.047], "angles_deg": [88.3, 89.3, 90.0], "volume_per_cation_site_A3": 33.2, "by_element": {"Be": {"coordination": 3.8, "bond_A": 1.659, "bader_charge_e": 1.76}, "Hf": {"coordination": 6.4, "bond_A": 2.125, "bader_charge_e": 2.73}, "O": {"coordination": 3.2, "bond_A": 2.101, "bader_charge_e": -1.37}}, "mean_stress_in_the_plane_GPa": 1.2, "rms_shift_from_the_pure_phase_A": 0.28, "share_of_Hf_and_Zr_with_eight_bonds_of_those_that_vacancies_allow": 0.41}, "r²SCAN": {"a_b_c_A": [5.248, 5.045, 5.059], "angles_deg": [88.3, 89.3, 90.0]}, "gap_eV": {"r²SCAN+rVV10": 4.88, "r²SCAN": 4.91, "HSE06": 6.08}, "last_filled_and_first_empty_levels'_shifts_from_the_polar_phase_eV": {"HSE06": [-0.13, 0.52]}, "lowest_sites_found": [{"what": "anion vacancy", "bonded_sites": ["Be", "Hf", "Hf", "Hf"], "nearest_dopant_A": 2.1}]}, "non-polar orthorhombic (Pbcn)": {"search": "PET-MAD relaxed 17 starts, of which 17 kept this phase, and r²SCAN+rVV10 refined 1.", "r²SCAN+rVV10": {"a_b_c_A": [5.232, 5.032, 5.577], "angles_deg": [89.8, 89.3, 90.0], "volume_per_cation_site_A3": 36.71, "by_element": {"Be": {"coordination": 3.0, "bond_A": 1.569, "bader_charge_e": 1.76}, "Hf": {"coordination": 5.8, "bond_A": 2.088, "bader_charge_e": 2.74}, "O": {"coordination": 2.8, "bond_A": 2.065, "bader_charge_e": -1.38}}, "mean_stress_in_the_plane_GPa": 5.0}, "r²SCAN": {"a_b_c_A": [5.248, 5.045, 5.617], "angles_deg": [89.8, 89.8, 90.0]}, "gap_eV": {"r²SCAN+rVV10": 4.56, "r²SCAN": 4.61, "HSE06": 5.78}, "last_filled_and_first_empty_levels'_shifts_from_the_polar_phase_eV": {"HSE06": [-0.22, 0.12]}, "lowest_sites_found": [{"what": "anion vacancy", "bonded_sites": ["Be", "Hf", "Hf"], "nearest_dopant_A": 2.0}]}, "best-oriented polar": {"search": "PET-MAD relaxed 18 starts, of which 18 kept this phase, and r²SCAN+rVV10 refined 2.", "r²SCAN+rVV10": {"a_b_c_A": [5.232, 5.032, 5.033], "angles_deg": [90.4, 89.8, 90.0], "volume_per_cation_site_A3": 33.12, "by_element": {"Be": {"coordination": 3.0, "bond_A": 1.566, "bader_charge_e": 1.76}, "Hf": {"coordination": 6.7, "bond_A": 2.126, "bader_charge_e": 2.73}, "O": {"coordination": 3.3, "bond_A": 2.1, "bader_charge_e": -1.37}}, "mean_stress_in_the_plane_GPa": 0.0}, "r²SCAN": {"a_b_c_A": [5.248, 5.045, 5.047], "angles_deg": [90.4, 89.9, 90.0]}, "gap_eV": {"r²SCAN+rVV10": 4.25, "r²SCAN": 4.33, "HSE06": 5.43}, "last_filled_and_first_empty_levels'_shifts_from_the_polar_phase_eV": {"HSE06": [0.0, 0.0]}}}, "r²SCAN+rVV10_structure_of_the_polar_phase": {"cell_A": [[10.463, 0.0, 0.0], [0.0, 10.064, 0.0], [-0.011, -0.076, 10.066]], "fractional_positions": {"Be": "0.0470 0.9125 0.0108", "Hf": "0.0168 0.0093 0.4968; 0.9989 0.2574 0.2573; 0.9832 0.2396 0.7547; 0.0168 0.5153 0.9963; 0.0172 0.5114 0.5026; 0.9844 0.7428 0.2491; 0.9837 0.7478 0.7517; 0.2279 0.0132 0.2419; 0.2267 0.0159 0.7563; 0.2615 0.2424 0.9985; 0.2641 0.2417 0.4999; 0.2341 0.5140 0.2480; 0.2329 0.5103 0.7508; 0.2695 0.7437 0.9986; 0.2641 0.7461 0.5015; 0.5176 0.0116 0.9984; 0.5096 0.0117 0.5038; 0.4821 0.2449 0.2514; 0.4814 0.2452 0.7494; 0.5149 0.5128 0.9954; 0.5146 0.5108 0.4996; 0.4818 0.7416 0.2510; 0.4827 0.7464 0.7484; 0.7237 0.9976 0.2608; 0.7339 0.0141 0.7504; 0.7604 0.2528 0.9914; 0.7655 0.2419 0.4961; 0.7355 0.5062 0.2460; 0.7344 0.5124 0.7450; 0.7663 0.7463 0.9982; 0.7670 0.7402 0.5001", "O": "0.1306 0.1603 0.1320; 0.1173 0.1438 0.3776; 0.1301 0.1440 0.6215; 0.1293 0.1652 0.8662; 0.0644 0.4251 0.1814; 0.1795 0.4079 0.4244; 0.0653 0.4122 0.6824; 0.1862 0.4203 0.9367; 0.1339 0.6526 0.1240; 0.1154 0.6465 0.3759; 0.1332 0.6457 0.6251; 0.1178 0.6495 0.8733; 0.0617 0.9112 0.1676; 0.1796 0.9087 0.4206; 0.0660 0.9113 0.6747; 0.1779 0.9111 0.9341; 0.3860 0.1103 0.1247; 0.3629 0.1056 0.3739; 0.3792 0.1091 0.6261; 0.3686 0.1039 0.8765; 0.3184 0.3454 0.1834; 0.4326 0.3412 0.4295; 0.3150 0.3435 0.6776; 0.4311 0.3439 0.9275; 0.3842 0.6067 0.1245; 0.3652 0.6074 0.3758; 0.3827 0.6085 0.6244; 0.3681 0.6084 0.8736; 0.3158 0.8425 0.1797; 0.4331 0.8400 0.4325; 0.3141 0.8444 0.6815; 0.4336 0.8422 0.9306; 0.6527 0.1337 0.1227; 0.6122 0.1431 0.3758; 0.6317 0.1491 0.6242; 0.6111 0.1498 0.8754; 0.5740 0.4031 0.1703; 0.6824 0.4085 0.4244; 0.5648 0.4140 0.6779; 0.6813 0.4157 0.9226; 0.6343 0.6436 0.1237; 0.6179 0.6427 0.3718; 0.6325 0.6475 0.6222; 0.6160 0.6485 0.8726; 0.5616 0.9084 0.1802; 0.6789 0.9100 0.4365; 0.5632 0.9161 0.6826; 0.6834 0.9124 0.9274; 0.8697 0.1085 0.3488; 0.8804 0.1054 0.6163; 0.8553 0.1214 0.8731; 0.8260 0.3269 0.1755; 0.9343 0.3408 0.4341; 0.8146 0.3436 0.6743; 0.9319 0.3488 0.9281; 0.8821 0.6065 0.1248; 0.8667 0.6038 0.3743; 0.8833 0.6102 0.6241; 0.8654 0.6097 0.8730; 0.8154 0.8430 0.1798; 0.9291 0.8424 0.4267; 0.8152 0.8426 0.6817; 0.9385 0.8398 0.9366"}}, "notes_on_the_results": {"doubts": ["The cell that is listed as tetragonal is so only on average. It has distorted with the cell's own period, and only 41% of the Hf and Zr that could have eight bonds keep them. An undistorted tetragonal phase would lie higher.", "In LDA, the Pbcn phase relaxed to a structure nearer to the monoclinic phase. It ended 0.15 Å rms from the pure monoclinic phase, with 1 atom over 0.7 Å from its sites, and 13% of the way to the tetragonal phase."]}, "run_times": ["one phase's search with PET-MAD, and its r²SCAN+rVV10 relaxations in our DFT code, 10 runs (95 atoms): 572 to 2,602 s each on 4 vCPUs (AMD EPYC).", "tighter r²SCAN+rVV10 relaxations of the phases in our DFT code, 7 runs (95 atoms): 67 to 641 s each on 8 vCPUs (AMD EPYC 9755, Intel Xeon, Intel Xeon 6975P-C).", "one phase's r²SCAN+rVV10 relaxations in our DFT code as a clamped film, with starts and steps from PET-MAD, 6 runs (95 atoms): 236 to 1,044 s each on 8 vCPUs (AMD EPYC 9755, Intel Xeon).", "r²SCAN+rVV10 single points in our DFT code, with a search for lower electronic states and Bader charges (95 atoms): 2,626 s on 8 vCPUs (AMD EPYC 9755).", "the phases, bands and saddle relaxed again in r²SCAN, in our DFT code, with steps from PET-MAD (95 atoms): 3,756 s on 8 vCPUs (AMD EPYC 9755).", "tighter r²SCAN relaxations of the phases in our DFT code (95 atoms): 494 s on 8 vCPUs (AMD EPYC 9755).", "r²SCAN single points in our DFT code, with a search for lower electronic states (95 atoms): 1,546 s on 8 vCPUs (AMD EPYC 9755).", "the phases, bands and saddle relaxed again in PBEsol, in our DFT code, with steps from PET-MAD (95 atoms): 1,893 s on 8 vCPUs (AMD EPYC 9755).", "tighter PBEsol relaxations of the phases in our DFT code (95 atoms): 411 s on 8 vCPUs (AMD EPYC 9755).", "PBEsol single points in our DFT code, with a search for lower electronic states (95 atoms): 283 s on 8 vCPUs (AMD EPYC 9755).", "the phases, bands and saddle relaxed again in LDA, in our DFT code, with steps from PET-MAD (95 atoms): 2,576 s on 8 vCPUs (AMD EPYC 9755).", "tighter LDA relaxations of the phases in our DFT code (95 atoms): 248 s on 8 vCPUs (AMD EPYC 9755).", "LDA single points in our DFT code, with a search for lower electronic states (95 atoms): 281 s on 8 vCPUs (AMD EPYC 9755).", "HSE06 single points in our DFT code, with a search for lower electronic states (95 atoms): 101 s on one H100."]}